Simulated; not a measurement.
{"formula": "ZnIn2S4", "space_group": "P-3m1", "property": "lattice thermal conductivity", "of": {"temperature_K": 600}, "method": {"name": "the phonons' Boltzmann equation with three-phonon, four-phonon and isotope scattering, and wave-like tunnelling between branches, on forces from r²SCAN+rVV10", "program": "The DFT code, phono3py 4.13 and FourPhonon 1.3, with our own scripts for the force constants", "known_error": "In our tests near 300 K, some in PBEsol, crystals that were too anharmonic for this method or had imaginary modes came out at 0.3 to 4 times the measured value."}, "notes": ["The crystal is taken as perfectly ordered, and any mixing of its elements on one kind of site, as in a solid solution, would usually lower the conductivity, and greatly if their masses differ widely.", "An element's sites are numbered in the order in which the structure lists them.", "Wavevectors q are in the reciprocal axes of the conventional cell."], "caution": "Some of these results are doubtful; see the notes after them.", "structure": {"cell": {"a": 3.883, "c": 24.776}, "sites": [["Zn", "2d", "1/3", "2/3", 0.0421], ["In", "2c", 0, 0, 0.2316], ["In", "2d", "1/3", "2/3", 0.6068], ["S", "2d", "1/3", "2/3", 0.1835], ["S", "2d", "1/3", "2/3", 0.4388], ["S", "2d", "1/3", "2/3", 0.703], ["S", "2d", "1/3", "2/3", 0.9384]], "relaxed_in": "r²SCAN+rVV10", "starting_structure": "a calculated one from the Materials Project"}, "values": {"conductivity_W_per_m_K": null}, "ground_state": {"method": "r²SCAN+rVV10", "program": "dft", "energy_above_hull_meV_per_atom": 83, "magnetic_order": "none"}, "notes_on_the_results": {"notes": ["The conductivity isn't settled, since at 600 K the calculated widths of its phonons are on average 13.0% of their frequencies, and we trust this perturbation theory only up to 8%. The fitted force constants give no imaginary phonon.", "The solution itself came to 1.90 W/(m K), as a mean over directions. That and the figures below may be far off, and count as no values. In our tests, crystals that were too anharmonic mostly came out at 0.4 to 0.9 times their measured conductivities, but CuI at 4 times. The force constants were fitted to the forces in 86 randomly displaced supercells, with Born charges found by perturbation theory with r²SCAN.", "By direction, the solution came to 2.61 W/(m K) in the plane of a and b, and 0.46 along c. The lowest isn't settled, since much of it is tunnelling between modes, which this method overestimates across weakly bound layers or chains.", "The heat capacity is 1.75 MJ/(m³ K). In displacements as large as classical thermal motion's, the cubic forces are 28% of the harmonic ones. The strongest bonds set that figure, which says little of a loosely held atom. Over all the modes, most of which carry little heat, the phonons' widths are on average 13.0% of their frequencies. Four-phonon collisions make 20% of the scattering of those that carry the heat.", "Half of the heat is carried by phonons below 47 cm⁻¹, and nine tenths below 84, in a spectrum that reaches 395. Half is carried by free paths of over 13 nm, in modes that hold 1.7% of the heat capacity. Half is carried by phonons that are faster than 2.1 km/s, and half by those that live longer than 5.6 ps. These medians follow whichever modes still carry the heat, so more scattering can raise them.", "By frequency, in steps of 20 cm⁻¹ from zero, the shares of the heat are 13, 24, 23, 28, 6, 1 and 1%, with 5% above 140. By branch, counted from the lowest at each wavevector, the first 6 carry 7, 11, 6, 7, 7 and 9%, and the other 36 together 53%.", "These are the 8 modes with the largest shares of the heat on this mesh of 507 wavevectors, each with its number of equivalent wavevectors, its frequency, speed and lifetime, and their joint share: branch 9 at q = (1/13, 0, 0), ×6, 36 cm⁻¹, 4.1 km/s, 14 ps, 4.4%; branch 2 at q = (1/13, 0, 0), ×6, 19 cm⁻¹, 2.4 km/s, 41 ps, 4.3%; branch 2 at q = (1/13, 0, 1/3), ×6, 21 cm⁻¹, 2.2 km/s, 39 ps, 3.0%; branch 13 at q = (1/13, 1/13, 1/3), ×12, 71 cm⁻¹, 4.0 km/s, 6.7 ps, 2.1%; branch 1 at q = (1/13, 0, 0), ×6, 10 cm⁻¹, 1.6 km/s, 34 ps, 1.8%; branch 3 at q = (1/13, 1/13, 1/3), ×12, 34 cm⁻¹, 2.3 km/s, 15 ps, 1.8%; branch 2 at q = (0, 1/13, 1/3), ×6, 20 cm⁻¹, 2.2 km/s, 22 ps, 1.7%; branch 13 at q = (1/13, 0, 0), ×6, 47 cm⁻¹, 4.3 km/s, 9.2 ps, 1.7%. The modes nearest Γ also stand for the longer waves that the mesh misses, so their shares, and those of the lowest frequencies, depend on the mesh. The four-phonon rates are sampled at random, so the lifetime and share of a mode that is scattered mostly that way can be far off.", "It would be 28% higher without four-phonon scattering, 1% higher with one isotope of each element, and 3% lower by relaxation times, which treat every collision as resisting the flow. Tunnelling between modes gives 9% of it, or 0.17 W/(m K), which is left out of the shares of the heat above. Our own correction for the longest sound waves, which phono3py's mesh samples poorly, gives 9% of the conductivity. In grains of 100 nm, whose walls scatter every phonon, it is 1.55 W/(m K), or 82% as much. Of the heat in those grains, tunnelling aside, half is carried below 57 cm⁻¹ and nine tenths below 91, and the lowest three branches carry 18%. Tunnelling isn't calculated again for the mean values without four-phonon scattering, with one isotope of each element and in grains, but is held at 0.17 W/(m K).", "By the fitted force constants, the lowest optical mode at Γ is 17 cm⁻¹, moving the atoms mostly perpendicular to c, with 48% of its kinetic energy on In (44% on In2), 27% on Zn and 25% on S (13% on S4 and 11% on S2); and the lowest mode of the waves that double the cell, at A, is 9 cm⁻¹, moving the atoms mostly perpendicular to c, with 38% of its kinetic energy on In (33% on In1), 32% on S (15% on S4) and 30% on Zn. Under 40 cm⁻¹ the fit can be off by tens of cm⁻¹, and can hide a weak instability.", "At 600 K its phonons are strongly damped. Heat then also shifts their frequencies, which is left out, and can change the value by a third or more.", "In its harmonic spectrum, by frozen waves, a mode at Γ or on the zone's boundary is too soft, beside the calculation's noise, to be sure of its frequency or that it's real.", "The remaining notes are on the crystal's structure and ground state.", "The crystal's relaxation moved far from the starting structure.", "The crystal lies 83 meV per atom above another structure of this formula, one from the Materials Project in space group Fd-3m.", "At its size, the gap in r²SCAN+rVV10 is typically 20 to 40% too narrow, by our tests, and can be under half the real one."]}, "run_times": {"this_property": ["Drawing of randomly displaced supercells: 1 s on 4 vCPUs (Intel Xeon).", "r²SCAN+rVV10 single point, 90 runs: from 8 s (42 atoms, 10 k-points) to 40 s (70 atoms, 12 k-points) on 16 vCPUs (AMD EPYC), summing to 23 min.", "r²SCAN DFPT permittivity and Born charges with their ground state (14 atoms, 144 k-points, 441-point k-mesh for the density and further k-points of its own for the field's response): 1.9 min on 16 vCPUs (AMD EPYC).", "phono3py and FourPhonon, phonon Boltzmann transport with three-phonon scattering and randomly sampled four-phonon processes, after a fit of force constants to given forces (14 atoms, 507 three-phonon q-points): 3.3 min on 16 vCPUs (Intel Xeon).", "Together these used 7.6 vCPU-hours."]}}